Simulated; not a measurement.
{"formula": "Li3Ce2PaSe6", "space_group": "C2/m", "property": "Bader charges", "method": {"name": "r²SCAN, with Bader's analysis of the density", "program": "our DFT code", "known_error": "In our tests on over 100 crystals, our DFT code's and VASP's mean charges of an element differed by 0.01 e in the median, and by about 0.3 e at most, in perchlorates, where our DFT code's match a calculation with all the electrons."}, "notes": ["A Bader charge is not an oxidation state: in a salt it's usually smaller, and in an alloy it also counts how the atoms share the space.", "Our own script averages the atoms' charges, and gives any maximum of the density on a bond between two like atoms of a non-metal or metalloid to those atoms.", "The values leave out spin–orbit coupling.", "The remaining notes are on the crystal's structure and ground state.", "Few compounds of Pa have been made, so a missing competing phase is likelier than usual.", "r²SCAN leaves the 4f electron of trivalent Ce at the Fermi level, which can make an insulator a metal. A partly filled 4f shell has several states in r²SCAN, and a calculation can end in one that is up to 0.1 eV per atom above the lowest.", "A partly filled 5f shell has several states in r²SCAN, and a calculation can end in one that is up to 0.1 eV per atom above the lowest, with another gap and another ranking of the magnetic orders.", "r²SCAN puts the filled 5f levels of protactinium too high and the empty ones too low, which can close a gap.", "r²SCAN can give a metal moments that are too large, or that the real one lacks, and can choose the wrong order."], "caution": "Some of these results are doubtful; see the notes after them.", "values": {"mean_charges_e": null}, "structure": {"cell": {"a": 7.293, "b": 12.631, "c": 6.97, "beta": 110.38}, "sites": [["Li", "2a", 0, 0, 0], ["Li", "4g", 0, 0.339, 0], ["Ce", "4h", 0, 0.1683, 0.5], ["Pa", "2d", 0, 0.5, 0.5], ["Se", "4i", 0.2595, 0, 0.7561], ["Se", "8j", 0.2494, 0.3384, 0.761]], "relaxed_in": "r²SCAN", "starting_structure": "a calculated one from the Alexandria database"}, "ground_state": {"method": "r²SCAN", "program": "our DFT code", "energy_above_hull_meV_per_atom": 31, "magnetic_order": "antiferromagnetic"}, "notes_on_the_results": {"notes": ["A run for this analysis departs from the ground state's: a moment differs by 2.44 μB. So one of the two isn't converged, or they are in different states. For that reason its figures, which follow, don't count as the crystal's values.", "Bader charges, in e, as each element's mean: Li +0.91, Ce +1.73, Pa +2.00 and Se −1.37.", "The atoms' regions have mean volumes, in Å³, of: Li 4.2, Ce 21.5, Pa 22.0 and Se 37.2.", "The remaining notes are on the crystal's structure and ground state.", "The ground state's moments on protactinium are the spins alone, without the orbital moments that spin–orbit coupling brings. The real moments on protactinium, and their order, may be quite different, or they may vanish.", "In its magnetic order, a distortion shifts atoms by up to 0.02 Å, which is averaged out in the structure that is given."]}, "run_times": {"this_property": ["Our DFT code, r²SCAN single point with Bader charges (24 atoms, 144 k-points, spin-polarised): 14 min on 16 vCPUs (Intel Xeon)."]}}